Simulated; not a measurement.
{"formula": "TiP2S6", "space_group": "Fdd2", "property": "surface energy and band edges", "of": {"face": "(1 0 0)", "termination": "half a plane of S, with S at 0.37 Å, P at 1.25 Å, 2 S at 1.98 Å, Ti at 2.11 Å, half a plane of S at 2.26 Å and S at 2.36 Å beneath it as cut"}, "method": {"name": "r²SCAN on a slab, with HSE06 for the band edges that are marked so", "program": "dft", "known_error": "In our tests on ten faces, ionisation energies were on average 0.4 eV off in HSE06 and 0.8 in r²SCAN, and up to 1.1 and 1.7 too low (MgO), and seven faces' affinities 0.3 and 0.4 eV off on average, and up to 0.9 and 1.2; the surface energy is untested."}, "notes": ["The cut isn't flat, but goes round some atoms.", "The cut breaks 3.3 Ti–S (2.45 to 2.46 Å) bonds per nm², for the two new faces together.", "The slab is bare and stoichiometric. A learned potential (PET-OMat) chose its cut and starting positions, from which r²SCAN relaxed it, with its middle held. A reconstruction may have been missed.", "The remaining notes are on the crystal's structure and ground state.", "The gap in r²SCAN is typically 20 to 30% too narrow, by our tests."], "caution": "Some of these results are doubtful; see the notes after them.", "values": {"surface_energy_J_per_m2": 0.17, "ionisation_energy_eV": 6.76, "electron_affinity_eV": 5.12, "ionisation_energy_hse06_eV": 7.15, "electron_affinity_hse06_eV": 4.77, "gap_at_face_eV": 1.64, "tensile_surface_stress_averaged_over_directions_N_per_m": -0.1, "outer_atoms_move_out_from_slab_middle_A": {"S": -0.17}}, "structure": {"cell": {"a": 7.944, "b": 11.28, "c": 21.172}, "sites": [["Ti", "8a", 0, 0, 0], ["P", "16b", 0.1086, 0.0626, 0.1634], ["S", "16b", 0.0188, 0.2292, 0.1738], ["S", "16b", 0.0308, 0.2723, 0.3293], ["S", "16b", 0.016, 0.2157, 0.9864]], "relaxed_in": "r²SCAN", "starting_structure": "a measured one from the Crystallography Open Database", "slab": {"atoms": 90, "thickness_A": 19.9, "surface_cell": {"a": 11.28, "b": 11.99, "gamma": 118.0}}}, "ground_state": {"method": "r²SCAN", "program": "dft", "energy_above_hull_meV_per_atom": 0, "magnetic_order": "none"}, "notes_on_the_results": {"notes": ["Relaxing moves Ti atoms by up to 1.5 Å, so the values are of a face that has rearranged, and may no longer end as it was cut.", "Another cut of this face gives 0.18 J/m².", "The remaining notes are on the crystal's structure and ground state.", "Its volume ends 9% larger and its cell's a ends 7% longer than in the measured structure from which it began, which is beyond the usual error."]}, "run_times": {"this_property": ["The learned potential PET-OMat, first guess at the structure, which DFT may not use (18 atoms): 9 s on 4 vCPUs (AMD EPYC).", "The learned potential PET-OMat, screening and relaxations of candidate slabs, 3 runs (at most 128 atoms): from 2.2 min (1 face) to 9.0 min (14 faces) on 16 vCPUs (AMD EPYC), summing to 13 min.", "r²SCAN single point, 20 runs: from 10 s (36 atoms, 16 k-points) to 4.9 min (108 atoms, 20 k-points, cell with vacuum) on 16 vCPUs, summing to 28 min.", "r²SCAN single point, 3 runs (18 atoms): from 20 s to 29 s (both of those: 24 k-points) on 4 vCPUs (Intel Xeon), summing to 75 s.", "r²SCAN relaxation in a fixed cell, 9 runs (cell with vacuum): from 63 s (54 atoms, 4 k-points, 7 steps) to 8.3 min (108 atoms, 12 k-points, 5 steps) on 16 vCPUs (Intel Xeon), summing to 27 min.", "r²SCAN single point with band energies, 4 runs (cell with vacuum): from 2.4 min (90 atoms, 4 k-points, bands at 14 k-points) to 11 min (108 atoms, 20 k-points, bands at 14 k-points) on 16 vCPUs (Intel Xeon), summing to 19 min.", "r²SCAN single point with band energies, 2 runs (18 atoms, bands at 1 k-point): 15 s (24 k-points) and 15 s (3×3×3 k-mesh) on 4 vCPUs (Intel Xeon).", "HSE06 single point with band energies (18 atoms, 24 k-points, bands at 3 k-points): 56 s on 16 vCPUs (Intel Xeon).", "HSE06 single point, 4 runs (cell with vacuum): from 2.4 min (72 atoms, 2 k-points) to 6.0 min (72 atoms, 4 k-points) on 16 vCPUs (Intel Xeon), summing to 17 min.", "Together these used 28 vCPU-hours.", "These runs were for 5 cuts of its faces together."]}}